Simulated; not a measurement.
{"material": "amorphous La₀.₆Ca₀.₄O₁.₃ on Ge", "family": "amorphous insulators on silicon, germanium and other cubic channels", "design": {"channel": "Ge", "host": "La", "guest": "Ca", "share": 0.4, "nitrogen": 0}, "what": "one periodic stack of amorphous La₀.₆Ca₀.₄O₁.₃ and Ge(001), with two interfaces", "formula": "Ca20La30Ge88O81", "method": "A stack is periodic, with two abrupt interfaces on Ge(001), and has no native oxide, interlayer, hydrogen or fixed charge. The insulator has just enough extra anions to take the electrons of the faces' cut bonds. The insulator was melted and quenched between the faces by the learned potential PET-MAD, with every mass set to 25 u, under restraints that keep the channel whole, its back bonds free of anions, the anions apart and the film unpolarised. Then r²SCAN relaxed it for up to about eight steps at one k-point, with the channel's inner planes held, and lined up the two sides by the potentials at their atoms. The insulator's edges are medians over 6 cells of the glass alone, which PET-MAD quenched and r²SCAN relaxed. They are from PBE0 with 1/ε∞ of exact exchange, in one snapshot of PET-MAD's zero-point and 300 K vibrations. The channel's edges are HSE06's at r²SCAN's lattice, with the valence edge raised as spin–orbit coupling raises r²SCAN's. The code is our DFT code, but for the channel's lattice and spin–orbit shift and the glass's ε∞, which are VASP's.", "check_against_measurements": {"summary": "This method failed its check, against internal photoemission from one group on 12 channels and photoemission from seven groups on silicon. Between channels, a change in the insulator's conduction edge over the channel's valence edge was 0.68 eV off (root mean square), where 0.5 was allowed and predicting no change gives 0.70. A change of insulator was 0.69 eV off for electrons, against 0.64, and 0.87 for holes, against 0.92. Without silica, both were about twice as far off as predicting no change. Against internal photoemission, the conduction edges of insulators other than silica lay 0.5 eV too low on silicon, on average, and 0.5 eV too high on germanium. Barriers for holes were 0.7 eV too high on average, and Al₂O₃'s and HfO₂'s on silicon 0.9 to 2.3 eV too high. Nine of the alloy channels weren't compared, SiGe among them. The channel's gap, which the barrier for electrons subtracts, is unchecked, as are the density, the permittivity and the bonds.", "properties": {}}, "caveats": ["The potential feels no long-range field, and it sets where the ions near the interface end up, and so the interface's dipole. Melting eight pairs again in r²SCAN moved their mean barriers by up to 0.7 eV, and the standard errors leave that out.", "A stack has a gap if r²SCAN gives it over 0.3 eV at its one k-point. The others are averaged in, and the mean is unsound if they are the majority.", "By our own rule, a cell is partly crystallised if its cations' strongest Bragg peak is over half a perfect crystal's. Glassy ones have 0.15 to 0.4 of it, and some lie between.", "The hybrid's gaps of these glasses can miss those of real films by about 2 eV either way. Silica's is 9.9 eV against a measured 8.9 (Afanas'ev and Stesmans, 2000)."], "against_photoemission": "This very pair wasn't compared. In the check's Hf₂La₂O₇ on Ge, the insulator's conduction edge over the channel's valence edge is 0.71 eV above one group's measured value, and the barrier for holes is 0.65 eV below what follows from that group's gap of the insulator. This design may miss by another amount.", "this_stack": {"electron_barrier_ev": 2.213, "hole_barrier_ev": 2.152, "r2scan_gap_at_one_k_point_ev": 0.876}, "mean_of_all_stacks": {"electron_barrier_ev": 2.456, "hole_barrier_ev": 1.91, "percent_with_a_gap": 80.0}, "partly_crystallised": false, "strongest_bragg_peak_of_the_cations": 0.468, "mean_atom_of_the_channel_faces": {"bonds_to_insulator_anions": 2.0, "bonds_to_insulator_cations": 0.0, "bonds_along_the_face": 0.0, "share_with_under_four_bonds": 0.0}, "largest_force_left_ev_angstrom": 0.086, "quench_ps": 14.4, "structure_from_learned_potential": {"lattice_angstrom": [[11.361, 0.0, 0.0], [0.0, 11.361, 0.0], [0.0, 0.0, 33.885]], "sites_fractional": [["Ge", 0.021, 0.03, 0.4234], ["Ge", 0.2499, 0.2414, 0.4151], ["Ge", 0.9992, 0.4758, 0.4235], ["Ge", 0.2729, 0.757, 0.4208], ["Ge", 0.4932, 0.9746, 0.4244], ["Ge", 0.7766, 0.2698, 0.4202], ["Ge", 0.5304, 0.5284, 0.4192], ["Ge", 0.746, 0.7414, 0.4186], ["Ge", 0.1286, 0.3751, 0.3752], ["Ge", 0.3898, 0.1191, 0.3799], ["Ge", 0.1263, 0.8761, 0.3829], ["Ge", 0.3832, 0.6263, 0.376], ["Ge", 0.6353, 0.3801, 0.379], ["Ge", 0.8817, 0.1279, 0.3774], ["Ge", 0.63, 0.8765, 0.3773], ["Ge", 0.8853, 0.6203, 0.3812], ["Ge", 0.0019, 0.2518, 0.3343], ["Ge", 0.2523, 0.9999, 0.3379], ["Ge", 0.0032, 0.7517, 0.3386], ["Ge", 0.2532, 0.503, 0.3355], ["Ge", 0.5058, 0.2529, 0.3376], ["Ge", 0.7529, 0.0036, 0.3362], ["Ge", 0.504, 0.754, 0.3347], ["Ge", 0.7565, 0.504, 0.3362], ["Ge", 0.125, 0.125, 0.2934], ["Ge", 0.375, 0.375, 0.2934], ["Ge", 0.125, 0.625, 0.2934], ["Ge", 0.375, 0.875, 0.2934], ["Ge", 0.625, 0.125, 0.2934], ["Ge", 0.875, 0.375, 0.2934], ["Ge", 0.625, 0.625, 0.2934], ["Ge", 0.875, 0.875, 0.2934], ["Ge", 0.0, 0.0, 0.2515], ["Ge", 0.25, 0.25, 0.2515], ["Ge", 0.0, 0.5, 0.2515], ["Ge", 0.25, 0.75, 0.2515], ["Ge", 0.5, 0.0, 0.2515], ["Ge", 0.75, 0.25, 0.2515], ["Ge", 0.5, 0.5, 0.2515], ["Ge", 0.75, 0.75, 0.2515], ["Ge", 0.125, 0.375, 0.2095], ["Ge", 0.375, 0.125, 0.2095], ["Ge", 0.125, 0.875, 0.2095], ["Ge", 0.375, 0.625, 0.2095], ["Ge", 0.625, 0.375, 0.2095], ["Ge", 0.875, 0.125, 0.2095], ["Ge", 0.625, 0.875, 0.2095], ["Ge", 0.875, 0.625, 0.2095], ["Ge", 0.0, 0.25, 0.1676], ["Ge", 0.25, 0.0, 0.1676], ["Ge", 0.0, 0.75, 0.1676], ["Ge", 0.25, 0.5, 0.1676], ["Ge", 0.5, 0.25, 0.1676], ["Ge", 0.75, 0.0, 0.1676], ["Ge", 0.5, 0.75, 0.1676], ["Ge", 0.75, 0.5, 0.1676], ["Ge", 0.125, 0.125, 0.1257], ["Ge", 0.375, 0.375, 0.1257], ["Ge", 0.125, 0.625, 0.1257], ["Ge", 0.375, 0.875, 0.1257], ["Ge", 0.625, 0.125, 0.1257], ["Ge", 0.875, 0.375, 0.1257], ["Ge", 0.625, 0.625, 0.1257], ["Ge", 0.875, 0.875, 0.1257], ["Ge", 0.0055, 0.9938, 0.0836], ["Ge", 0.2517, 0.2485, 0.086], ["Ge", 0.9982, 0.5015, 0.0826], ["Ge", 0.2513, 0.7485, 0.0802], ["Ge", 0.5023, 0.9961, 0.0822], ["Ge", 0.7504, 0.2493, 0.0823], ["Ge", 0.5016, 0.4986, 0.0827], ["Ge", 0.7486, 0.7485, 0.083], ["Ge", 0.1298, 0.3722, 0.0448], ["Ge", 0.3681, 0.1212, 0.0437], ["Ge", 0.1231, 0.8717, 0.0369], ["Ge", 0.3763, 0.6169, 0.0382], ["Ge", 0.6269, 0.376, 0.0393], ["Ge", 0.8778, 0.1171, 0.0437], ["Ge", 0.628, 0.8715, 0.0386], ["Ge", 0.8666, 0.6203, 0.04], ["Ge", 0.0181, 0.2327, 0.006], ["Ge", 0.2305, 0.0248, 0.9975], ["Ge", 0.9711, 0.7617, 0.9984], ["Ge", 0.2642, 0.4676, 0.9986], ["Ge", 0.48, 0.2587, 0.0034], ["Ge", 0.7757, 0.9828, 0.9986], ["Ge", 0.5206, 0.7255, 0.9967], ["Ge", 0.7342, 0.5104, 0.9931], ["O", 0.5667, 0.3196, 0.6794], ["O", 0.3143, 0.4828, 0.6981], ["O", 0.6285, 0.8866, 0.8806], ["La", 0.078, 0.2575, 0.4932], ["O", 0.1937, 0.5284, 0.7855], ["La", 0.0009, 0.17, 0.9102], ["O", 0.1119, 0.1169, 0.5449], ["O", 0.1121, 0.5908, 0.8763], ["La", 0.2722, 0.2953, 0.7498], ["O", 0.3179, 0.7937, 0.7889], ["La", 0.6776, 0.3492, 0.7438], ["O", 0.5862, 0.9975, 0.69], ["O", 0.7089, 0.8103, 0.7959], ["O", 0.5743, 0.3029, 0.8748], ["O", 0.4745, 0.343, 0.7824], ["O", 0.0834, 0.3519, 0.7134], ["O", 0.4748, 0.7742, 0.9498], ["La", 0.7898, 0.3395, 0.844], ["O", 0.8126, 0.8787, 0.7146], ["La", 0.2822, 0.4925, 0.4949], ["La", 0.5005, 0.1629, 0.8191], ["La", 0.7545, 0.9241, 0.651], ["Ca", 0.9436, 0.2016, 0.7543], ["La", 0.6206, 0.6789, 0.5949], ["O", 0.8478, 0.1115, 0.6272], ["O", 0.2021, 0.5019, 0.9532], ["O", 0.2989, 0.1286, 0.7928], ["La", 0.1836, 0.9301, 0.5417], ["Ca", 0.6665, 0.738, 0.7334], ["Ca", 0.0015, 0.4693, 0.5669], ["O", 0.3285, 0.1269, 0.7058], ["La", 0.1527, 0.4468, 0.6567], ["O", 0.3843, 0.8637, 0.4364], ["O", 0.7695, 0.9821, 0.5375], ["O", 0.8469, 0.7519, 0.6135], ["La", 0.8435, 0.7651, 0.5298], ["O", 0.1176, 0.1291, 0.9801], ["O", 0.2615, 0.693, 0.4677], ["O", 0.7088, 0.5457, 0.719], ["O", 0.1784, 0.3741, 0.5408], ["O", 0.2077, 0.8652, 0.7099], ["Ca", 0.9972, 0.4911, 0.9329], ["O", 0.1411, 0.5959, 0.6029], ["O", 0.2321, 0.8003, 0.8819], ["O", 0.7078, 0.5343, 0.8509], ["O", 0.0034, 0.7069, 0.7816], ["O", 0.7263, 0.2166, 0.4657], ["La", 0.7359, 0.3074, 0.6331], ["Ca", 0.2476, 0.2229, 0.5801], ["O", 0.9563, 0.3013, 0.9647], ["O", 0.0949, 0.2803, 0.7923], ["O", 0.8146, 0.2666, 0.7038], ["O", 0.6618, 0.7307, 0.6651], ["O", 0.8265, 0.5587, 0.541], ["La", 0.5284, 0.9793, 0.9307], ["O", 0.4421, 0.6631, 0.6298], ["O", 0.0328, 0.8092, 0.554], ["O", 0.8767, 0.8761, 0.978], ["Ca", 0.3457, 0.9729, 0.7542], ["O", 0.5213, 0.9904, 0.7853], ["O", 0.0272, 0.0687, 0.707], ["La", 0.4786, 0.7351, 0.494], ["Ca", 0.5133, 0.8235, 0.823], ["O", 0.1655, 0.2406, 0.6378], ["Ca", 0.7571, 0.0132, 0.4723], ["O", 0.4071, 0.6018, 0.538], ["O", 0.9477, 0.0236, 0.7916], ["O", 0.4896, 0.6572, 0.8679], ["O", 0.8022, 0.8126, 0.4605], ["Ca", 0.1683, 0.7064, 0.8225], ["O", 0.1387, 0.1358, 0.4322], ["O", 0.0096, 0.6856, 0.9559], ["La", 0.3151, 0.6381, 0.907], ["Ca", 0.8288, 0.6589, 0.8152], ["La", 0.8176, 0.9553, 0.8488], ["Ca", 0.0317, 0.7835, 0.899], ["La", 0.4724, 0.1487, 0.6618], ["O", 0.5549, 0.9844, 0.4718], ["O", 0.8148, 0.1554, 0.8816], ["O", 0.6332, 0.6264, 0.977], ["O", 0.4269, 0.0772, 0.8825], ["O", 0.8541, 0.4226, 0.7849], ["O", 0.275, 0.3022, 0.4618], ["La", 0.0535, 0.7615, 0.6234], ["La", 0.5424, 0.9899, 0.5554], ["O", 0.7194, 0.0535, 0.957], ["O", 0.8519, 0.7648, 0.8714], ["O", 0.5248, 0.1996, 0.9574], ["O", 0.7154, 0.2565, 0.5665], ["O", 0.0342, 0.9857, 0.8778], ["La", 0.511, 0.5325, 0.6789], ["Ca", 0.1199, 0.107, 0.8207], ["O", 0.3797, 0.8628, 0.5413], ["O", 0.5859, 0.8939, 0.6102], ["O", 0.339, 0.4413, 0.8746], ["O", 0.8856, 0.3719, 0.4408], ["Ca", 0.509, 0.4728, 0.8398], ["O", 0.6689, 0.5013, 0.6282], ["La", 0.148, 0.4076, 0.8464], ["O", 0.1892, 0.2041, 0.8803], ["Ca", 0.9825, 0.2217, 0.6669], ["O", 0.1969, 0.8965, 0.6101], ["O", 0.4775, 0.4968, 0.466], ["O", 0.7071, 0.1892, 0.789], ["Ca", 0.2443, 0.992, 0.8914], ["O", 0.9637, 0.038, 0.4715], ["O", 0.3737, 0.3603, 0.981], ["Ca", 0.7043, 0.2491, 0.9313], ["La", 0.7456, 0.3864, 0.5165], ["La", 0.9981, 0.8902, 0.7417], ["O", 0.9228, 0.3126, 0.5315], ["La", 0.0136, 0.506, 0.7525], ["Ca", 0.1863, 0.0332, 0.6694], ["O", 0.7739, 0.4614, 0.9458], ["O", 0.3088, 1.0, 0.954], ["O", 0.6328, 0.7732, 0.5353], ["O", 0.4692, 0.7072, 0.7188], ["Ca", 0.482, 0.8299, 0.6653], ["La", 0.2772, 0.6803, 0.7349], ["Ca", 0.3134, 0.697, 0.5837], ["La", 0.3781, 0.271, 0.9088], ["O", 0.0293, 0.6121, 0.6873], ["Ca", 0.6875, 0.0094, 0.7523], ["O", 0.0756, 0.4839, 0.468], ["La", 0.6695, 0.6804, 0.8992], ["La", 0.8867, 0.1224, 0.562], ["O", 0.9233, 0.4109, 0.6308], ["La", 0.8292, 0.5882, 0.6637], ["O", 0.6303, 0.6453, 0.4377], ["O", 0.9698, 0.3587, 0.8797], ["O", 0.4222, 0.1219, 0.5953]]}, "structure_after_r2scan": {"lattice_angstrom": [[11.361, 0.0, 0.0], [0.0, 11.361, 0.0], [0.0, 0.0, 33.885]], "sites_fractional": [["Ge", 0.0154, 0.0293, 0.4217], ["Ge", 0.2418, 0.2398, 0.4151], ["Ge", 0.9946, 0.4747, 0.4209], ["Ge", 0.2665, 0.7573, 0.4176], ["Ge", 0.4867, 0.9741, 0.4217], ["Ge", 0.7728, 0.2684, 0.4184], ["Ge", 0.5237, 0.5278, 0.4191], ["Ge", 0.7379, 0.7409, 0.418], ["Ge", 0.126, 0.3737, 0.3743], ["Ge", 0.3845, 0.1221, 0.3797], ["Ge", 0.1209, 0.8764, 0.3818], ["Ge", 0.3786, 0.6248, 0.3753], ["Ge", 0.6313, 0.3812, 0.379], ["Ge", 0.8777, 0.1265, 0.3761], ["Ge", 0.6261, 0.8753, 0.376], ["Ge", 0.8803, 0.6218, 0.3812], ["Ge", 0.0002, 0.2503, 0.3335], ["Ge", 0.2506, 0.9997, 0.3375], ["Ge", 0.0002, 0.7504, 0.3374], ["Ge", 0.2512, 0.5008, 0.3344], ["Ge", 0.5038, 0.2524, 0.337], ["Ge", 0.7506, 0.0014, 0.335], ["Ge", 0.5013, 0.7512, 0.334], ["Ge", 0.7546, 0.503, 0.3359], ["Ge", 0.125, 0.125, 0.2934], ["Ge", 0.375, 0.375, 0.2934], ["Ge", 0.125, 0.625, 0.2934], ["Ge", 0.375, 0.875, 0.2934], ["Ge", 0.625, 0.125, 0.2934], ["Ge", 0.875, 0.375, 0.2934], ["Ge", 0.625, 0.625, 0.2934], ["Ge", 0.875, 0.875, 0.2934], ["Ge", 0.0, 0.0, 0.2515], ["Ge", 0.25, 0.25, 0.2515], ["Ge", 0.0, 0.5, 0.2515], ["Ge", 0.25, 0.75, 0.2515], ["Ge", 0.5, 0.0, 0.2515], ["Ge", 0.75, 0.25, 0.2515], ["Ge", 0.5, 0.5, 0.2515], ["Ge", 0.75, 0.75, 0.2515], ["Ge", 0.125, 0.375, 0.2095], ["Ge", 0.375, 0.125, 0.2095], ["Ge", 0.125, 0.875, 0.2095], ["Ge", 0.375, 0.625, 0.2095], ["Ge", 0.625, 0.375, 0.2095], ["Ge", 0.875, 0.125, 0.2095], ["Ge", 0.625, 0.875, 0.2095], ["Ge", 0.875, 0.625, 0.2095], ["Ge", 0.0, 0.25, 0.1676], ["Ge", 0.25, 0.0, 0.1676], ["Ge", 0.0, 0.75, 0.1676], ["Ge", 0.25, 0.5, 0.1676], ["Ge", 0.5, 0.25, 0.1676], ["Ge", 0.75, 0.0, 0.1676], ["Ge", 0.5, 0.75, 0.1676], ["Ge", 0.75, 0.5, 0.1676], ["Ge", 0.125, 0.125, 0.1257], ["Ge", 0.375, 0.375, 0.1257], ["Ge", 0.125, 0.625, 0.1257], ["Ge", 0.375, 0.875, 0.1257], ["Ge", 0.625, 0.125, 0.1257], ["Ge", 0.875, 0.375, 0.1257], ["Ge", 0.625, 0.625, 0.1257], ["Ge", 0.875, 0.875, 0.1257], ["Ge", 0.0016, 0.9974, 0.0837], ["Ge", 0.2506, 0.2501, 0.0867], ["Ge", 0.9965, 0.5033, 0.0834], ["Ge", 0.2493, 0.7507, 0.081], ["Ge", 0.5003, 0.9978, 0.0828], ["Ge", 0.7487, 0.2509, 0.0827], ["Ge", 0.4989, 0.5012, 0.083], ["Ge", 0.7465, 0.7498, 0.0832], ["Ge", 0.1293, 0.3757, 0.0461], ["Ge", 0.3652, 0.1222, 0.0442], ["Ge", 0.1192, 0.8737, 0.038], ["Ge", 0.3746, 0.6218, 0.0385], ["Ge", 0.6225, 0.3766, 0.0399], ["Ge", 0.8763, 0.123, 0.0429], ["Ge", 0.6255, 0.8747, 0.039], ["Ge", 0.8647, 0.6214, 0.0401], ["Ge", 0.0209, 0.2385, 0.0065], ["Ge", 0.2253, 0.026, 0.9989], ["Ge", 0.9659, 0.7664, 0.999], ["Ge", 0.26, 0.4746, 0.0], ["Ge", 0.4713, 0.2629, 0.0042], ["Ge", 0.7698, 0.9884, 0.9988], ["Ge", 0.5191, 0.7289, 0.9967], ["Ge", 0.7277, 0.5127, 0.9941], ["O", 0.5427, 0.3176, 0.6782], ["O", 0.2895, 0.4824, 0.6984], ["O", 0.6075, 0.896, 0.8794], ["La", 0.0619, 0.2627, 0.4917], ["O", 0.1687, 0.5367, 0.7853], ["La", 0.9837, 0.1825, 0.9099], ["O", 0.0916, 0.1242, 0.5438], ["O", 0.0955, 0.5979, 0.8772], ["La", 0.2516, 0.2995, 0.7473], ["O", 0.2932, 0.8001, 0.7879], ["La", 0.6565, 0.3467, 0.7425], ["O", 0.5633, 0.9896, 0.6922], ["O", 0.6815, 0.8181, 0.7925], ["O", 0.5541, 0.3149, 0.8762], ["O", 0.4545, 0.3485, 0.7825], ["O", 0.0569, 0.3543, 0.7124], ["O", 0.4723, 0.7775, 0.95], ["La", 0.7705, 0.3493, 0.8433], ["O", 0.797, 0.8695, 0.7117], ["La", 0.2716, 0.4937, 0.4942], ["La", 0.4785, 0.1681, 0.8181], ["La", 0.7292, 0.9254, 0.6499], ["Ca", 0.9234, 0.2087, 0.754], ["La", 0.5854, 0.6797, 0.5938], ["O", 0.8222, 0.1137, 0.6263], ["O", 0.197, 0.5123, 0.9553], ["O", 0.2789, 0.134, 0.7911], ["La", 0.1605, 0.9363, 0.5404], ["Ca", 0.6435, 0.7362, 0.7306], ["Ca", 0.9791, 0.4739, 0.5652], ["O", 0.3085, 0.1288, 0.7034], ["La", 0.1269, 0.4511, 0.6555], ["O", 0.3767, 0.8646, 0.4327], ["O", 0.7497, 0.9877, 0.536], ["O", 0.8237, 0.7579, 0.612], ["La", 0.8213, 0.7684, 0.5313], ["O", 0.1155, 0.131, 0.981], ["O", 0.252, 0.6921, 0.4641], ["O", 0.6893, 0.5445, 0.7172], ["O", 0.162, 0.3797, 0.5388], ["O", 0.1858, 0.867, 0.7074], ["Ca", 0.9908, 0.4995, 0.9323], ["O", 0.1143, 0.6008, 0.6015], ["O", 0.21, 0.812, 0.8812], ["O", 0.69, 0.5457, 0.8493], ["O", 0.9805, 0.7137, 0.7813], ["O", 0.7204, 0.2175, 0.4637], ["La", 0.7121, 0.3114, 0.6322], ["Ca", 0.2282, 0.2286, 0.5792], ["O", 0.9665, 0.314, 0.9657], ["O", 0.0769, 0.285, 0.792], ["O", 0.7913, 0.2649, 0.7024], ["O", 0.6318, 0.7299, 0.6629], ["O", 0.8063, 0.5604, 0.5387], ["La", 0.5141, 0.9863, 0.9304], ["O", 0.4089, 0.6641, 0.6294], ["O", 0.0106, 0.814, 0.5534], ["O", 0.8717, 0.8812, 0.9792], ["Ca", 0.3245, 0.978, 0.7528], ["O", 0.4955, 0.9956, 0.7856], ["O", 0.0082, 0.0728, 0.7063], ["La", 0.4617, 0.7413, 0.4926], ["Ca", 0.489, 0.8294, 0.8214], ["O", 0.1398, 0.2476, 0.6357], ["Ca", 0.7471, 0.013, 0.4711], ["O", 0.3898, 0.6094, 0.5377], ["O", 0.9273, 0.0285, 0.7915], ["O", 0.4684, 0.6664, 0.8668], ["O", 0.7889, 0.8119, 0.4602], ["Ca", 0.1445, 0.7147, 0.8217], ["O", 0.1315, 0.1344, 0.4317], ["O", 0.0027, 0.6938, 0.9557], ["La", 0.2938, 0.6477, 0.9057], ["Ca", 0.8059, 0.6777, 0.8137], ["La", 0.8022, 0.9742, 0.8486], ["Ca", 0.0107, 0.7941, 0.8988], ["La", 0.4561, 0.1418, 0.66], ["O", 0.5448, 0.9866, 0.4691], ["O", 0.7954, 0.1659, 0.8818], ["O", 0.6307, 0.6299, 0.9773], ["O", 0.4072, 0.0881, 0.8841], ["O", 0.8347, 0.4097, 0.7825], ["O", 0.2655, 0.3026, 0.4613], ["La", 0.0316, 0.7674, 0.623], ["La", 0.5227, 0.9962, 0.5536], ["O", 0.7092, 0.0576, 0.9577], ["O", 0.8323, 0.778, 0.8703], ["O", 0.5107, 0.203, 0.958], ["O", 0.692, 0.2587, 0.5649], ["O", 0.0117, 0.9976, 0.8786], ["La", 0.4854, 0.5308, 0.6779], ["Ca", 0.1032, 0.1125, 0.8199], ["O", 0.3586, 0.8707, 0.5375], ["O", 0.5547, 0.9036, 0.6106], ["O", 0.3202, 0.4498, 0.8743], ["O", 0.8861, 0.3663, 0.4375], ["Ca", 0.4893, 0.4806, 0.8391], ["O", 0.6418, 0.5038, 0.6261], ["La", 0.131, 0.4142, 0.8446], ["O", 0.1717, 0.2119, 0.8806], ["Ca", 0.9584, 0.2235, 0.6659], ["O", 0.1768, 0.8996, 0.6087], ["O", 0.4707, 0.4966, 0.4659], ["O", 0.6826, 0.1881, 0.7904], ["Ca", 0.2254, 0.0017, 0.8932], ["O", 0.955, 0.0309, 0.469], ["O", 0.3659, 0.3654, 0.9826], ["Ca", 0.6833, 0.2591, 0.9301], ["La", 0.7236, 0.3874, 0.5154], ["La", 0.9778, 0.8942, 0.7401], ["O", 0.9044, 0.3163, 0.5298], ["La", 0.9886, 0.51, 0.751], ["Ca", 0.1655, 0.0365, 0.6683], ["O", 0.7661, 0.4556, 0.9482], ["O", 0.298, 0.9918, 0.9554], ["O", 0.6103, 0.7803, 0.5351], ["O", 0.4465, 0.7027, 0.7188], ["Ca", 0.4539, 0.8292, 0.6654], ["La", 0.2535, 0.6824, 0.734], ["Ca", 0.2857, 0.7029, 0.5822], ["La", 0.3622, 0.2815, 0.909], ["O", 0.0071, 0.6139, 0.6866], ["Ca", 0.6646, 0.0025, 0.7537], ["O", 0.0679, 0.4866, 0.4657], ["La", 0.6494, 0.6935, 0.897], ["La", 0.8651, 0.1286, 0.5616], ["O", 0.8996, 0.4145, 0.6292], ["La", 0.8053, 0.5918, 0.661], ["O", 0.6197, 0.6476, 0.4361], ["O", 0.9525, 0.3682, 0.8792], ["O", 0.4028, 0.1295, 0.5933]]}, "definitions": "The barrier for holes is the channel's valence edge less the insulator's, and that for electrons is the insulator's conduction edge less the channel's. By our own rule, the glass's valence edge passes over one filled level for every 20 anions, which in oxides usually puts it 0.2 to 0.7 eV under the highest, and with nitrogen can put it further. Its conduction edge passes over up to as many empty levels that are spread over fewer than ten atoms.", "run_times": ["r²SCAN and HSE06 on the channel's crystal in our DFT code (8 atoms): 44 s on 16 vCPUs (Intel Xeon).", "melt, quench and vibrations of the glass with PET-MAD, 6 runs (99 atoms): 762 to 4,415 s each on 4 vCPUs (AMD EPYC, Intel Xeon).", "r²SCAN relaxation of the glass in our DFT code, 6 runs (99 atoms): 246 to 858 s each on 16 vCPUs (AMD EPYC, Intel Xeon).", "levels of the glass in our DFT code, once with HSE06 and twice with dielectric-dependent PBE0, 6 runs (99 atoms): 327 to 1,084 s each on 16 vCPUs (AMD EPYC, Intel Xeon).", "melt and quench of the insulator on the channel with PET-MAD, 10 runs (219 atoms): 725 to 1,985 s each on 16 vCPUs (AMD EPYC, Intel Xeon).", "r²SCAN relaxation of the stack in our DFT code, 10 runs (219 atoms): 311 to 862 s each on 16 vCPUs (AMD EPYC, Intel Xeon)."]}